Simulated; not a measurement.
{"formula": "LaYFe2Si2", "space_group": "P4mm", "property": "magnetic ordering temperature, exchange couplings and magnons", "method": {"name": "r²SCAN linear response, with a classical Monte Carlo", "program": "The DFT code and UppASD 6.0.2"}, "notes": ["The spins are turned slightly, with all the electrons free to relax, and the energy is mapped on E = −Σ J e·e over pairs of unit vectors, so a positive J favours parallel spins.", "The Curie–Weiss temperature is much rougher than an ordering temperature, and can have the wrong sign where couplings compete.", "A coupling's neighbours are the number of such pairs that an atom of its first site has, on average.", "The remaining notes are on the crystal's structure and ground state.", "r²SCAN puts the magnetic metals Cr, Fe and Co too low in energy beside many of their compounds, so one that has been made can seem unstable, most of all where that element is among its competing phases.", "r²SCAN can give a metal moments that are too large, or that the real one lacks, and can choose the wrong order."], "caution": "Some of these results are doubtful; see the notes after them.", "values": {"neel_temperature_K": 433, "mean_field_temperature_K": 574, "curie_weiss_temperature_K": 20, "model_keeps_the_order": true, "magnon_bandwidth_meV": 608, "fastest_magnon_speed_km_per_s": 130, "slowest_magnon_speed_km_per_s": 23, "mean_spins_with_what_they_induce_μB": {"Fe": 1.35}, "chief_couplings": [{"pair": "Fe–Fe", "distance_Å": 2.92, "neighbours": 2, "spins": "parallel", "J_meV": 49.9}, {"pair": "Fe–Fe", "distance_Å": 2.92, "neighbours": 2, "spins": "opposed", "J_meV": -40.0}, {"pair": "Fe–Fe", "distance_Å": 4.13, "neighbours": 2, "spins": "opposed", "J_meV": -30.3}, {"pair": "Fe–Fe", "distance_Å": 4.13, "neighbours": 2, "spins": "opposed", "J_meV": -21.8}, {"pair": "Fe–Fe", "distance_Å": 5.84, "neighbours": 2, "spins": "parallel", "J_meV": 6.4}, {"pair": "Fe–Fe", "distance_Å": 5.84, "neighbours": 2, "spins": "parallel", "J_meV": 0.5}, {"pair": "Fe–Fe", "distance_Å": 7.48, "neighbours": 4, "spins": "opposed", "J_meV": 4.3}, {"pair": "Fe–Fe", "distance_Å": 7.48, "neighbours": 4, "spins": "parallel", "J_meV": 1.2}, {"pair": "Fe–Fe", "distance_Å": 8.03, "neighbours": 4, "spins": "opposed", "J_meV": -1.8}, {"pair": "Fe–Fe", "distance_Å": 8.03, "neighbours": 4, "spins": "opposed", "J_meV": 1.6}, {"pair": "Fe–Fe", "distance_Å": 9.02, "neighbours": 8, "spins": "parallel", "J_meV": 1.9}]}, "structure": {"cell": {"a": 4.127, "c": 6.884}, "sites": [["La", "1a", 0, 0, 0], ["Y", "1b", 0.5, 0.5, 0.3636], ["Fe", "2c", 0.5, 0, 0.6643], ["Si", "1a", 0, 0, 0.4827], ["Si", "1b", 0.5, 0.5, 0.8437]], "relaxed_in": "r²SCAN", "starting_structure": "a calculated one from the Open Quantum Materials Database"}, "ground_state": {"method": "r²SCAN", "program": "dft", "energy_above_hull_meV_per_atom": 81, "magnetic_order": "antiferromagnetic"}, "notes_on_the_results": {"notes": ["In this calculation it is a metal.", "All of one atom's couplings add up to: Fe +297 meV. In such a sum each counts as positive where it favours this order. The model fades them out between 12 and 24 Å, and each sum is of the faded ones, though the chief couplings are given whole. Pairs that the crystal's symmetry relates have different couplings in this order, which no Heisenberg model on a rigid lattice would give. One cause may be that the order strains the cell, so that the pairs' lengths differ from those listed by up to 0.05 Å. The couplings are therefore averaged for all but the magnons, and then add up to: Fe +148 meV. In the model, parallel spins lie 72 meV per spin above this order, with the structure held.", "In the model this order is stable against every small turn, so no spiral, canting or other order lies lower.", "The magnons are from linear spin-wave theory without anisotropy. The higher magnons would be broadened by the electrons' spin flips.", "The response is on a k-mesh of 432 points, with a smearing of 0.1 eV.", "A metal's distant couplings converge slowly. In our test on 142 metals of up to 16 atoms, by the force theorem, a k-mesh 1.5 times as fine, with the couplings faded out by 36 Å, changed the mean-field temperature by a median 1%. It changed those stiffnesses and magnon speeds that we would give as values by a median 3%, and one in ten by over 14%, and it reversed the order's stability against small turns in 9 of the metals.", "The remaining notes are on the crystal's structure and ground state.", "In its magnetic order, a distortion strains the crystal by up to 0.8%, which is averaged out in the structure that is given."]}, "run_times": {"this_property": ["r²SCAN single point (12 atoms, 72 k-points, spin-polarised, light settings): 25 s on 4 vCPUs (AMD EPYC).", "r²SCAN single point with exchange couplings (12 atoms, 432 k-points, spin-polarised): 20 min on 16 vCPUs (Intel Xeon).", "UppASD, classical Heisenberg Monte Carlo temperature scan with the model's ground state and spin waves (4 spins and 1,996 couplings per cell, supercells of some thousands of spins): 8.5 min on 2 vCPUs (AMD EPYC).", "Together these used 5.7 vCPU-hours."]}}